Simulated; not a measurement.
{"fragment": "AlCl3", "formula": "AlCl3", "covered_by": "N(CH3)2*, 5 in the cell, or 4.3 a nm²", "face": "Al₃Sc(111)", "about": "Part of a network of reactions for the thermal atomic layer deposition of Al3Sc on itself. The slab was cut from the crystal at rev-vdW-DF2's lattice (a = 4.094 Å), and is 7.3 Å thick, with its lowest 50% of atoms held and Al and Sc outermost. In rev-vdW-DF2 it had the lowest surface energy of 9 endings of 5 low-index faces that aren't polar, each in its smallest cell, at chemical potentials midway between those of the film's equilibria with its two neighbouring solids. In rev-vdW-DF2's tests of this slab with Cl, CO and an adatom, a finer k-mesh than the energies' moved an energy of adsorption by up to 0.03 eV (2.3%), a wider cell (where the site was the same) by 0.04 eV (2.8%), and more held layers by 0.11 eV (7.6%), where the percentages are of those energies' mean size.", "method": "Plane-wave PAW DFT in our DFT code. rev-vdW-DF2 made the structures and vibrations, from starts that learned potentials proposed, and r²SCAN+rVV10, optB88-vdW and RPBE are single points on those structures. optB88-vdW is close kin to rev-vdW-DF2, so their agreement shows little. RPBE has no dispersion, so it binds large fragments too weakly, to the slab and to each other. A star marks what is adsorbed. Energies are electronic, with no zero-point energy unless they say so. PET-MAD ran with D3 dispersion. The slab is Al48Sc16, with its lowest 32 atoms held, in a cell of 1.16 nm² by 27.5 Å, with a dipole correction. Its k-mesh is 2×2 shifted for structures and 3×3 shifted for energies, which are extrapolated from a Gaussian smearing of 0.2 eV. Each energy had a search for lower electronic states. rev-vdW-DF2's also tested for a magnet, and the other methods have spin only where it found one. In a bond or a structure the slab's atoms are marked (s) and the layer's (l), and z is from the slab's highest atom under the layer alone. Atoms count as bonded within 1.22 times the sum of their covalent radii plus 0.1 Å, and hollows of different stacking aren't told apart. Wavenumbers are with the slab held still, so by the reduced mass the stretch of a bond to one of its atoms is too low, by up to about half where that atom is much the lighter. The layer is held still too, so the stretch of a heavy atom's bond to one of its light atoms can be several times too low. The layer's copies are spectators, and whatever the equation names is added to them. Every structure has that same count, which stay whole on the slab but are arranged anew, and its energy is taken against the layer alone, as its own search arranged it, which needn't be the lowest way. What is added can squeeze the spectators into the rest of a small cell, which can cost more than on a wide face at this coverage. Only a metal atom that is added, bare or in a complex, may bond to spectators, and not if one of its ligands is their like. Any other bond to one counts as another species, and so as another step. Whether such a layer would form, or last at a process's temperature, isn't tested here.", "the_layer_alone_in_rev-vdW-DF2": {"copies_by_their_bonds": {"N to 1 Al and 1 Sc": 4, "N to 1 Sc": 1}}, "known_errors": ["Against 9 binding energies of H, O and small molecules on Ru, Rh and Ir, derived from measurements, the mean absolute error was 0.33 eV (29% of the mean size) in rev-vdW-DF2, 0.49 (43%) in r²SCAN+rVV10, 0.33 (29%) in optB88-vdW and 0.29 (25%) in RPBE. In rev-vdW-DF2, all of them were too strong. RPBE's error is mostly that of NH₃ and two alkanes, which it binds too weakly or not at all. In rev-vdW-DF2, 7 differences between them of over 0.2 eV (0.61 on average) were 25% off, and 100% had the right sign. So rev-vdW-DF2 missed our pass mark (0.2 eV and 25%, with differences under 50% off and 85% right in sign). Trends between faces are barely tested. No measured case had a halogen, a precursor or a large ligand, or was on Mo or a compound.", "In all 26 whole reactions that were checked against tabulated enthalpies (of metal halides, carbonyls and RuO₄), all four methods put the way from the gaseous precursor to the film too far uphill, by a mean 1.6 to 1.9 eV a molecule (47% to 57% of the mean size). Their spread doesn't show this error, and how it's shared among the steps is unknown.", "That check is of clean faces. Among spectators only two values were checked, water's binding among O on Ru and CO's barrier to burning among O on Rh (with 0.44 of a layer, against the measured 0.5), and the mean absolute error was 0.18 eV (20% of the mean size) in rev-vdW-DF2, 0.33 (37%) in r²SCAN+rVV10, 0.18 (21%) in optB88-vdW and 0.27 (30%) in RPBE. These are too few for a pass.", "A lower arrangement may exist. A fragment that is no step's reactant has seldom had such a start.", "Of 161 random states and tops on covered faces, a search twice as long from another seed found one lower by over 0.1 eV for 29 (18%), by 1.12 eV at most, and only a higher one for 25. It found one for 1 of the 2 that had none.", "In 14 random cases with no spin in the narrower cells, VASP's r²SCAN+rVV10 gave the saddles' heights over their two ends within 0.008 eV of this program's on average (1.0% of their mean size), and 0.04 eV at worst."], "search": "The learned potential PET-MAD relaxed 56 starts, and then 32 changes to the lowest. The starts brought the free molecule down onto the layer or into a hole in it, or took its poses from the clean face, so a lower form may lie behind a barrier. Some were set aside, as it broke up (4 starts); one of the slab's atoms left its site (2 starts); a spectator broke up (1 start). Another learned potential relaxed the lowest again. DFT relaxed 6 of the proposed structures.", "reaction": "AlCl3(g) → AlCl3*", "its_energy_eV": {"covered": {"rev-vdW-DF2": -1.28, "r²SCAN+rVV10": -1.41, "optB88-vdW": -1.43, "RPBE": 0.25, "range": "1.68 eV, 154% of their mean size (0.15 eV without RPBE)", "signs": "differ, but only by RPBE's"}, "clean": {"rev-vdW-DF2": -1.8, "r²SCAN+rVV10": -1.85, "optB88-vdW": -1.84, "RPBE": -0.9}}, "rise_from_the_clean_face_eV": {"rev-vdW-DF2": 0.52, "r²SCAN+rVV10": 0.44, "optB88-vdW": 0.41, "RPBE": 1.15, "range": "0.74 eV, 117% of their mean size (0.11 eV without RPBE)", "signs": "agree"}, "entrance": "PET-MAD pressed the molecule through the layer onto the slab and lifted it off in several ways, and DFT relaxed only the highest point of the lowest one or two, with the height of its centre held and springs that keep its bonds from stretching far, which can raise it. A point whose layer then moved by over 0.8 Å is passed over, so the easiest way in may be lower. It lay 4.9 Å from the slab, and at -0.21 eV against the free molecule in rev-vdW-DF2. So no clear barrier over the gas was seen, but the potential may hide one further in. The layer moved by up to 0.5 Å in that relaxation, so a point further in may lie higher.", "in_rev-vdW-DF2": {"bonded": "Cl to 1 Sc; Al to a spectator's N", "bonded_on_the_clean_face": "Al to 2 Al and 1 Sc; Cl to 1 Al and 1 Sc; Cl to 1 Sc", "bonds_to_the_slab_Å": {"Cl4–Sc(s)": [2.88]}, "own_bonds_Å": {"Al1–Cl2": 2.14, "Al1–Cl3": 2.13, "Al1–Cl4": 2.21}, "bader_charge_e": -0.06, "bader_charges_e": {"Al1": 2.39, "Cl2": -0.8, "Cl3": -0.81, "Cl4": -0.84}, "work_function_eV": {"the_layer_alone": 3.33, "with_it": 4.18}, "wavenumbers_cm-1": "46 65 79 105 122 127 154 172 271 420 461 514", "to_the_nearest_spectators_Å": ["Al1–N(l) 1.94", "Cl4–H(l) 2.57", "Cl3–H(l) 2.66"], "structure_Å": "Al1 0.00 0.00 3.38; Cl2 0.40 -1.35 5.00; Cl3 -0.64 1.91 4.10; Cl4 -1.66 -0.95 2.28; Sc(s) -2.37 -1.69 -0.41; N(l) 1.64 0.19 2.37; H(l) -2.68 -3.28 2.63; H(l) -3.01 1.62 2.94"}, "notes": ["AlCl3* is bound differently on the clean face (Al to 2 Al and 1 Sc; Cl to 1 Al and 1 Sc; Cl to 1 Sc), so the two faces' values are of unlike states."], "run_times": ["a search for a fragment's layers with the learned potential PET-MAD (172 atoms): 4,775 s on 16 vCPUs (AMD EPYC).", "anneals by molecular dynamics, and relaxations with a learned potential, and not DFT (109 atoms): 135 s on one shared H100.", "relaxations with a learned potential, and not DFT, 2 runs (109 to 113 atoms): 2 s each on one shared H100.", "rev-vdW-DF2 relaxation of a slab in our DFT code, 11 runs (109 to 113 atoms): 52 to 612 s each on 16 vCPUs (AMD EPYC, Intel Xeon).", "rev-vdW-DF2 single point on a slab in our DFT code, with a search for lower electronic states, 5 runs (109 to 113 atoms): 30 to 265 s each on 16 vCPUs (AMD EPYC, Intel Xeon).", "a search for a fragment's poses with the learned potential PET-MAD (68 atoms): 628 s on 16 vCPUs (AMD EPYC).", "a search for a fragment's poses among spectators with the learned potential PET-MAD (113 atoms): 804 s on 16 vCPUs (Intel Xeon).", "r²SCAN+rVV10 single point on a slab in our DFT code, with a search for lower electronic states, 3 runs (109 to 113 atoms): 102 to 239 s each on 16 vCPUs (AMD EPYC, Intel Xeon).", "optB88-vdW single point on a slab in our DFT code, with a search for lower electronic states, 3 runs (109 to 113 atoms): 41 to 135 s each on 16 vCPUs (AMD EPYC, Intel Xeon).", "RPBE single point on a slab in our DFT code, with a search for lower electronic states, 3 runs (109 to 113 atoms): 28 to 35 s each on 16 vCPUs (AMD EPYC, Intel Xeon).", "rev-vdW-DF2 force constants of an adsorbate by finite differences in our DFT code (113 atoms): 258 s on 16 vCPUs (AMD EPYC).", "rev-vdW-DF2 relaxation with a molecule's height held in our DFT code, with the learned potential PET-MAD choosing the steps, 2 runs (113 atoms): 65 to 131 s each on 16 vCPUs (AMD EPYC)."]}